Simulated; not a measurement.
{"formula": "NiRhPtAl", "space_group": "I-4m2", "property": "relaxed structure and formation energy", "method": {"name": "r²SCAN", "program": "dft", "known_error": "On magnetic metals in our tests, it missed measured formation enthalpies by 0.08 eV per atom and volumes by 2% on average. Its competing phases and elements may have used any of our builds. Put on one zero, their energies agreed within 0.13 meV per atom in nine of ten, but about one magnetic run in fifty ended in another state."}, "notes": ["A learned potential took the relaxation's first steps, and DFT finished it. No distortion of lower symmetry was looked for, except any that an order of spins or orbitals brings, so the crystal may be unstable against one.", "The values with spin–orbit coupling rest on a further run, with no atom moved and the spins started along c. All the others leave it out.", "The hull is built from a list of measured and predicted phases of these elements, in the same method. Most of those were relaxed by a learned potential and then loosely by DFT, which in a few left the potential's cell as it was.", "In our tests the cohesive energies of 22 transition metals missed by 0.4 eV per atom on average, and a compound carries its elements' errors in proportion.", "The states at the Fermi level are averaged over about 0.1 eV.", "The formation energy is relative to ferromagnetic fcc Ni, fcc Rh, fcc Pt and fcc Al.", "Our list of phases has no other structure of this formula, so none was compared.", "r²SCAN can give a metal moments that are too large, or that the real one lacks, and can choose the wrong order."], "structure": {"cell": {"a": 3.965, "c": 6.749}, "sites": [["Ni", "2a", 0, 0, 0], ["Rh", "2c", 0, 0.5, 0.25], ["Pt", "2d", 0, 0.5, 0.75], ["Al", "2b", 0, 0, 0.5]], "relaxed_in": "r²SCAN", "before_relaxation": {"source": "a calculated one from the Alexandria database", "space_group": "F-43m", "cell": {"a": 6.012}, "sites": [["Ni", "4a", 0, 0, 0], ["Rh", "4c", 0.25, 0.25, 0.25], ["Pt", "4d", 0.75, 0.75, 0.75], ["Al", "4b", 0.5, 0.5, 0.5]]}}, "values": {"formation_energy_eV_per_atom": -0.63, "energy_above_hull_meV_per_atom": 27, "cohesive_energy_eV_per_atom": 5.47, "band_gap_eV": 0.0, "states_at_fermi_level_per_eV_per_atom": 0.58, "unenhanced_sommerfeld_coefficient_mJ_per_K2_per_mol_of_atoms": 1.37, "density_g_per_cm3": 12.01, "volume_Å3_per_atom": 13.27, "magnetic_order": "ferromagnetic", "kind_of_order_is_decided_in_this_method": true, "net_moment_μB_per_formula_unit": 1.47, "formation_energy_with_spin_orbit_eV_per_atom": -0.62, "band_gap_with_spin_orbit_eV": 0.0, "states_at_fermi_level_with_spin_orbit_per_eV_per_atom": 0.6, "dimensions_of_bonding": 3, "is_polar": false, "nearest_neighbours_Å": {"Ni–Pt": 2.6, "Ni–Rh": 2.6, "Rh–Al": 2.6}, "neighbours": {"Ni": "4 Rh at 2.60 Å, 4 Pt at 2.60 Å and 4 Al at 2.80 Å [cuboctahedron]", "Rh": "4 Ni at 2.60 Å, 4 Al at 2.60 Å and 4 Pt at 2.80 Å [cuboctahedron]", "Pt": "4 Ni at 2.60 Å, 4 Al at 2.60 Å and 4 Rh at 2.80 Å [cuboctahedron]", "Al": "4 Rh at 2.60 Å, 4 Pt at 2.60 Å and 4 Ni at 2.80 Å [cuboctahedron]"}, "shortest_distances_of_other_pairs_Å": {"Ni–Ni": 3.97, "Rh–Rh": 3.97, "Pt–Pt": 3.97, "Al–Al": 3.97}, "lowest_mixture_of_other_formulas": [{"formula": "NiRh6Al5", "space_group": "Cmmm", "share_of_atoms": 0.5, "formation_energy_eV_per_atom": -0.989, "structure_is_by_analogy": true}, {"formula": "NiPt", "space_group": "P4/mmm", "share_of_atoms": 0.333, "formation_energy_eV_per_atom": -0.132, "structure_is_from": "the Materials Project"}, {"formula": "Pt2NiAl", "space_group": "P4/mmm", "share_of_atoms": 0.167, "formation_energy_eV_per_atom": -0.711, "structure_is_from": "Alexandria"}], "energy_above_that_mixture_meV_per_atom": 27}, "notes_on_the_results": {"notes": ["The crystal's relaxation began in space group F-43m with 4 atoms in the primitive cell, and didn't keep that symmetry."]}, "run_times": {"relaxation_and_ground_state": ["The learned potential PET-OMat, first guess at the structure, which DFT may not use (4 atoms): 11 s on 4 vCPUs (AMD EPYC).", "r²SCAN single point, 6 runs: from 6 s (4 atoms, 1,024 k-points, light settings) to 30 s (4 atoms, 4,000 k-points, spin-polarised) on 4 vCPUs (AMD EPYC), summing to 89 s.", "r²SCAN single point, 7 runs (spin-polarised): from 14 s (16 atoms, 256 k-points, light settings) to 57 s (16 atoms, 1,024 k-points) on 16 vCPUs (AMD EPYC), summing to 3.3 min.", "r²SCAN relaxation (4 atoms, 9×9×9 k-mesh, spin-polarised, 4 steps): 10 s on 4 vCPUs (AMD EPYC).", "r²SCAN relaxation, 7 runs (spin-polarised): from 12 s (4 atoms, 16×16×16 k-mesh, 4 steps) to 35 s (16 atoms, 200 k-points, 6 steps) on 16 vCPUs, summing to 2.8 min.", "r²SCAN single point with band energies (4 atoms, 4,000 k-points, bands at 336 k-points, spin-polarised): 23 s on 16 vCPUs (AMD EPYC).", "r²SCAN single point with density of states (4 atoms, 15×15×15 k-mesh, spin-polarised): 16 s on 16 vCPUs (AMD EPYC).", "r²SCAN+SOC single point with density of states (4 atoms, 15×15×15 k-mesh): 40 s on 16 vCPUs (AMD EPYC).", "Together these used 2.1 vCPU-hours."]}}